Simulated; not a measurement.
{"formula": "Cu2CdSiSeS3", "space_group": "Cm", "property": "point defect", "of": {"defect": "Si vacancy"}, "method": {"name": "HSE06 supercell at one k-point, with the atoms held where r²SCAN left them after a search in PBEsol, and corrected for its size", "program": "VASP 6.6.1, with our DFT code for the band gap and the permittivities, and pydefect 0.10.1 for the correction"}, "notes": ["Charges from +2 to −4 were calculated, in a supercell of 48 atoms whose images lie 10.1 Å apart. There, at one mean-value k-point, away from Γ, VASP relaxed 49 defect structures with PBEsol, and then, with r²SCAN, the best at each charge that the defect held. A relaxation stops, often at its first step in the second functional, once it is predicted to gain under 4 meV more in the first or 8 meV in the second, and that gain is counted. One that runs out of steps may have up to 50 meV left. The size correction (after Kumagai and Oba) uses a static permittivity of 9.2 to 10.3 by axis.", "The remaining notes are on the crystal's structure and ground state.", "r²SCAN puts Cu's and Ag's filled d levels too high, so such a compound's gap is typically 0.6 to 1.1 eV too narrow, and can close."], "caution": "Some of these results are doubtful; see the notes after them.", "structure": {"cell": {"a": 7.823, "b": 7.805, "c": 6.473, "beta": 126.49}, "sites": [["Cu", "4b", 0, 0.2357, 0], ["Cd", "2a", 0.4908, 0, 0.4784], ["Si", "2a", 0.9813, 0, 0.4806], ["Se", "2a", 0.3443, 0, 0.7537], ["S", "2a", 0.8945, 0, 0.7394], ["S", "4b", 0.3595, 0.2823, 0.2265]], "relaxed_in": "r²SCAN", "starting_structure": "a calculated one from the Open Quantum Materials Database"}, "values": {"host_band_gap_eV": 2.09, "stable_charges": [2, 1, -1, -2, -3, -4], "transition_levels": [{"charges": "+2/+1", "above_valence_band_eV": 0.57, "below_conduction_band_eV": 1.52}, {"charges": "+1/-1", "above_valence_band_eV": 0.94, "below_conduction_band_eV": 1.15}, {"charges": "-1/-2", "above_valence_band_eV": 1.21, "below_conduction_band_eV": 0.87}, {"charges": "-2/-3", "above_valence_band_eV": 1.61, "below_conduction_band_eV": 0.48}, {"charges": "-3/-4", "above_valence_band_eV": 2.03, "below_conduction_band_eV": 0.06}]}, "ground_state": {"method": "r²SCAN", "program": "our DFT code", "energy_above_hull_meV_per_atom": 14, "magnetic_order": "none"}, "notes_on_the_results": {"notes": ["VASP then ran HSE06 on seven of the defect's structures and on the perfect cell, with the atoms held. Those are the states that were stable in r²SCAN or might become so, and the hybrid hasn't tested any other charge. The valence-band top is the perfect cell's highest level, moved by r²SCAN's step from its k-point to the true top, and the gap of 2.1 eV is HSE06's by our DFT code.", "As the Fermi level rises through the gap, the defect's charge goes from +2 to +1, then −1, then −2, then −3, then −4. (+2/+1) lies 0.57 eV above the valence-band top and 1.52 eV below the conduction-band bottom. (+1/−1) lies 0.94 eV above the valence-band top and 1.15 eV below the conduction-band bottom. It takes more than one electron at once (negative U), and there the charge 0 lies 0.47 eV higher. (−1/−2) lies 1.21 eV above the valence-band top and 0.87 eV below the conduction-band bottom. (−2/−3) lies 1.61 eV above the valence-band top and 0.48 eV below the conduction-band bottom. (−3/−4) lies 2.03 eV above the valence-band top and 0.06 eV below the conduction-band bottom.", "Counting from the valence-band top, the study from r²SCAN's energies, in the same gap, has (+2/−1) at 0.60 eV; (−1/−2) at 1.40 eV; (−2/−3) at 1.85 eV. Not all of that study's levels are settled.", "At a charge of −4, its 3 nearest S (at first 2.15 Å away) move about 0.05 Å outwards, and its nearest Se (at first 2.28 Å away) moves about 0.15 Å inwards. At a charge of −3, with one unpaired electron and 52% of the atoms' spin on two S and one Cu, its 3 nearest S (at first 2.15 Å away) move about 0.05 Å outwards, and its nearest Se (at first 2.28 Å away) moves about 0.15 Å inwards. At a charge of −2, with two unpaired electrons and 55% of the atoms' spin on three S, one Se and one Cu, its 3 nearest S (at first 2.15 Å away) move about 0.05 Å outwards, and its nearest Se (at first 2.28 Å away) moves about 0.1 Å inwards. At a charge of −1, with three unpaired electrons and 58% of the atoms' spin on one Se, three S and two Cu, its 3 nearest S (at first 2.15 Å away) move about 0.05 Å outwards, and its nearest Se (at first 2.28 Å away) moves about 0.1 Å inwards. At a charge of +1, with one unpaired electron and 70% of the atoms' spin on three S and one Se, one Se atom nearby moves 2.4 Å, into the empty site, and then has 3 S at 2.32 to 2.44 Å.", "At a charge of −2 or above, the vacancy's holes can bond the anions around it in many ways. So further starting structures brought those anions together, or moved one towards the empty site. The most promising new structures, if any, were also relaxed in r²SCAN, and count where it finds them clearly lower. A still lower one isn't ruled out. That near the conduction-band bottom, and at so high a charge, (−3/−4) may not lie in the gap at all, given the error of the correction for the cell's size.", "Each charge's spin was chosen at a k-point that splits degenerate levels, and in PBEsol unless another came close there, so a higher one may be the true one. At a charge of +1 it has in effect become Se on Si's site beside a vacancy of Se. No barrier to that change was calculated, so a plain vacancy may persist, with other levels. Only the nearest neighbours are listed, so longer bonds may be left out."], "on_the_method": {"known_error": "This sort of defect wasn't checked systematically, but donors' levels deeper than 0.1 eV were 0.3 eV from measured ones on average, and anion vacancies' 0.5 eV."}}, "run_times": {"this_property": ["Our DFT code, r²SCAN single point (8 atoms, 60 k-points): 7 s on 4 vCPUs (AMD EPYC 9R45).", "Our DFT code, HSE06 single point with band energies (8 atoms, 100 k-points, bands at 3 k-points): 95 s on 16 vCPUs (AMD EPYC).", "Our DFT code, r²SCAN single point with band energies (8 atoms, 128 k-points, bands at 4 k-points): 14 s on 4 vCPUs (AMD EPYC).", "Our DFT code, r²SCAN DFPT Γ-point phonons, permittivity and Born charges with their ground state (8 atoms, 128 k-points, further k-points of its own for the field's response): 3.9 min on 16 vCPUs (Intel Xeon).", "pydefect, finite-size charge corrections, 59 runs: 1 to 3 s each on 4 vCPUs, summing to 2.1 min.", "Its runs, timed or not, include those on the perfect crystal, and the semilocal search for the defect's structures."]}}